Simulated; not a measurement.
{"formula": "Ca3Al2Si3O12", "space_group": "Ia-3d", "property": "relaxed structure and ground state", "method": {"name": "MS2", "program": "VASP 6.6.1", "in_general": "The crystal is relaxed with density functional theory in VASP, a plane-wave PAW code, using MS2, a meta-GGA functional, with spin. DFT starts from a learned potential's guess (PET-MAD or PET-OMat) where that lies near the starting structure, and from the starting structure too where the guess goes far. A few collinear magnetic orders are tried wherever a moment survives, and the relaxation keeps the starting symmetry unless such an order lowers it. All this is at 0 K, for perfectly ordered crystals, without zero-point energy, spin–orbit coupling, a Hubbard U or long-range dispersion forces. VASP gives the energies, forces and stresses, and our own optimiser moves the atoms and the cell, with the stress corrected for the finite cutoff. In our tests, runs on one structure settled in states up to 0.17 eV per atom apart, and volumes were up to 8% too small."}, "values": {"volume_Å3_per_atom": 10.36, "density_g_per_cm3": 3.61, "formation_energy_eV_per_atom": -3.123, "band_gap_eV": 5.62, "least_direct_gap_eV": 5.62, "magnetic_order": "none"}, "structure": {"cell": {"a": 11.836}, "sites": [["Ca", "24c", 0.125, 0, 0.25], ["Al", "16a", 0, 0, 0], ["Si", "24d", 0.375, 0, 0.25], ["O", "96h", 0.0381, 0.0453, 0.6511]], "relaxed_in": "MS2", "starting_structure": "a measured one from the Crystallography Open Database", "before_relaxation": {"space_group": "Ia-3d", "cell": {"a": 11.847}, "sites": [["Ca", "24c", 0.125, 0, 0.25], ["Al", "16a", 0, 0, 0], ["Si", "24d", 0.375, 0, 0.25], ["O", "96h", 0.0382, 0.0453, 0.6514]]}}, "measured": ["Measured at 293 K: a = 11.847 Å (Geiger and Armbruster, American Mineralogist 82, 740, 1997; COD 9001868). The relaxed volume is 0.3% smaller. In the measured cell, the relaxed fractional coordinates put every atom within 0.01 Å of its measured place."], "notes_on_the_results": {"notes": ["Relaxed Ca₃Al₂Si₃O₁₂: space group Ia-3d, 80 atoms in the primitive cell, 10.36 Å³ per atom, 3.61 g/cm³", "Neighbours: Ca has 8 O (4 at 2.32 and 4 at 2.48 Å). Al has 6 O at 1.92 Å [AlO₆ octahedron]. Si has 4 O at 1.65 Å [SiO₄ tetrahedron, angles 103 to 113°]. O has 1 Si at 1.65 Å, 1 Al at 1.92 Å (Si–O–Al 136°) and 2 Ca at 2.32 and 2.48 Å. The shortest Ca–Si distance is 2.96 Å, Ca–Al 3.31 Å, Al–Si 3.31 Å, Ca–Ca 3.62 Å and Si–Si 3.62 Å.", "Formation energy: −3.123 eV per atom, from fcc Ca (space group Fm-3m), fcc Al (space group Fm-3m), Si (space group Fd-3m) and O₂ molecules.", "Magnetism: no moments survive from a start with parallel spins.", "Band gap (MS2): 5.62 eV, direct, at Γ."]}, "run_times": {"this_calculation": ["The learned potential PET-MAD, first guess at the structure, which DFT may not use (80 atoms): 11 s on 4 vCPUs (Intel Xeon).", "VASP, MS2 single point (80 atoms, 2×2×2 k-mesh, spin-polarised, light settings): 40 min on 4 vCPUs (AMD EPYC).", "VASP, MS2 single point (80 atoms, 3×3×3 k-mesh): 9.8 min on 16 vCPUs (AMD EPYC).", "The learned potential PET-OMat, finite-difference Hessian to precondition DFT's relaxation (80 atoms): 11 s on 4 vCPUs (AMD EPYC).", "VASP, MS2 relaxation (80 atoms, 2×2×2 k-mesh, 4 steps): 19 min on 16 vCPUs (Intel Xeon).", "VASP, MS2 single point with band energies (80 atoms, 3×3×3 k-mesh, bands at 10 k-points): 28 min on 16 vCPUs (AMD EPYC).", "Together these used 18 vCPU-hours."]}}